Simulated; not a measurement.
{"step": "Si3H8* → SiH3SiH2* + SiH3*", "face": "tetragonal WSi₂(112)", "about": "Part of a network of reactions for the thermal atomic layer deposition of WSi2 on itself. The slab was cut from the crystal at rev-vdW-DF2's lattice (a = 3.226, c = 7.858 Å), and is 8.4 Å thick, with its lowest 57% of atoms held and Si outermost. In rev-vdW-DF2 it had the lowest surface energy of 19 endings of 9 low-index faces that aren't polar, each in its smallest cell, at chemical potentials midway between those of the film's equilibria with its two neighbouring solids. In rev-vdW-DF2's tests of this slab with Cl, CO and an adatom, a finer k-mesh than the energies' moved an energy of adsorption by up to 0.005 eV (0.3%), a wider cell (where the site was the same) by 0.04 eV (2.4%), and more held layers by 0.09 eV (5.5%), where the percentages are of those energies' mean size. Its outer atoms shift off their symmetric places, in patterns that lie within 0.02 eV a cell of one another. The film is taken to be this form of the crystal, though it may grow in another, or be amorphous.", "method": "Plane-wave PAW DFT in our DFT code. rev-vdW-DF2 made the structures and vibrations, from starts that learned potentials proposed, and r²SCAN+rVV10, optB88-vdW and RPBE are single points on those structures. optB88-vdW is close kin to rev-vdW-DF2, so their agreement shows little, and RPBE has no dispersion, so it binds large fragments too weakly. A star marks what is adsorbed. Each fragment is alone in its cell on a clean face, where a film that grows is crowded and rough. Energies are electronic, with no zero-point energy unless they say so. The slab is W24Si60, with its lowest 48 atoms held, in a cell of 1.24 nm² by 27.5 Å, with a dipole correction. Its k-mesh is 2×2 shifted for structures and 3×3 for energies, which are extrapolated from a Gaussian smearing of 0.2 eV. Each energy had a search for lower electronic states. rev-vdW-DF2's also tested for a magnet, and the other methods have spin only where it found one. Wavenumbers are with the slab held still, so by the reduced mass the stretch of a bond to one of its atoms is too low, by up to about half where that atom is much the lighter. Reactants and products are each at their lowest found, and apart, from runs that aren't among those timed here. For a metal complex that any cycle doses, a whole silane, H2, O2, O3 and N2O, that is only among the forms in which it lands from the gas. Free molecules and solids were relaxed in rev-vdW-DF2 too, in cells and meshes of their own, and each method has one cutoff for them and the slab. Atoms count as bonded within 1.22 times the sum of their covalent radii plus 0.1 Å, and hollows of different stacking aren't told apart.", "search": "The learned potential PET-MAD began 18 scans and 40 guesses with the bonds half made, and refined the lowest, which it also tried at 24 other places. Another learned potential climbed from 32 copies of the lowest tops. DFT tried 3 of the lowest paths, and a lower one may exist. Moves between sites and conformers are taken to be faster than the step. One calculator jumped between all these structures, which is the likely cause of any warning on its trajectory's energy.", "known_errors": ["Against 15 barriers of small molecules on Ru, Rh, Ir and NiAl, derived from measurements (three are those of functionals that match molecular beams, one of them RPBE), the mean absolute error was 0.41 eV (46% of the mean size) in rev-vdW-DF2, 0.50 (55%) in r²SCAN+rVV10, 0.35 (39%) in optB88-vdW and 0.16 (18%) in RPBE. On average rev-vdW-DF2 put the 7 from the gas 0.56 eV (77%) too low, the 5 splittings on the surface 0.29 eV (31%) too low and the 3 recombinations 0.28 eV (22%) too high. In rev-vdW-DF2, 29 differences between them of over 0.2 eV (0.87 on average) were 58% off, and 86% had the right sign. So rev-vdW-DF2 missed our pass mark (0.2 eV and 25%, with differences under 50% off and 85% right in sign). RPBE met it. Trends between faces are barely tested. No measured case had a halogen, a precursor or a large ligand, or was on Mo or a silicide.", "A random 162 steps were searched again on PET-MAD alone, about three times as hard and from another seed. In rev-vdW-DF2 its top was over 0.1 eV lower (about 14% of a typical barrier) in 24, and that much higher in 11. Only 10 of the lower ones were converged saddles that lead to the products, and those were at most 0.5 eV lower.", "As a test of the program alone, VASP made r²SCAN+rVV10 single points on the same structures for 1099 steps of smaller fragments without spin. Its barriers differed from our DFT code's by a mean 0.004 eV (0.6% of their mean size), and by at most 0.03."], "outcome": "The top is a saddle that was converged on DFT's forces, with a negative curvature along its mode. DFT relaxations from its two sides gave the structures before and after it. Those could stop at 0.05 eV/Å, so either may be a shelf and no true minimum.", "top_above_the_reactants_eV": {"rev-vdW-DF2": 0.51, "r²SCAN+rVV10": 0.44, "optB88-vdW": 0.62, "RPBE": 0.73, "range": "0.29 eV, 50% of their mean size (0.18 eV without RPBE)"}, "top_above_the_free_molecule_eV": {"rev-vdW-DF2": -0.04, "r²SCAN+rVV10": -0.08, "optB88-vdW": -0.02, "RPBE": 1.01, "range": "1.09 eV, 379% of their mean size (0.06 eV without RPBE)", "signs": "differ, but only by RPBE's"}, "reaction_energy_eV": {"rev-vdW-DF2": -1.4, "r²SCAN+rVV10": -1.58, "optB88-vdW": -1.38, "RPBE": -1.44, "range": "0.20 eV, 14% of their mean size (0.20 eV without RPBE)", "signs": "agree"}, "rates": {"about": "By transition-state theory, at kT/h over the highest in free energy of the top and the two sides, with no tunnelling, diffusion or count of equivalent paths. Where two fragments meet, a constant is per site, and is to be multiplied by both coverages. The adsorbate's atoms vibrate harmonically on a rigid slab, with imaginary modes and those under 50 cm⁻¹ raised to that, which understates the entropy of what is loosely bound.", "°C": [200, 300, 400], "forward": {"rev-vdW-DF2_zero_point_change_to_the_top_eV": -0.04, "rev-vdW-DF2_prefactor_over_the_top_at_300_°C_per_s": "7.6e+11", "log10_rate_constant_per_s": {"rev-vdW-DF2": [6.9, 7.8, 8.4], "r²SCAN+rVV10": [7.5, 8.3, 8.9], "optB88-vdW": [5.7, 6.8, 7.5], "RPBE": [4.4, 5.8, 6.7], "range": [3.1, 2.5, 2.2], "range_without_RPBE": [1.8, 1.5, 1.4]}}, "backward": {"rev-vdW-DF2_zero_point_change_to_the_top_eV": -0.03, "rev-vdW-DF2_prefactor_over_the_top_at_300_°C_per_s": "1.2e+12", "log10_rate_constant_per_s": {"rev-vdW-DF2": [-7.9, -4.4, -1.9], "r²SCAN+rVV10": [-9.1, -5.4, -2.8], "optB88-vdW": [-8.8, -5.2, -2.6], "RPBE": [-10.7, -6.7, -3.9], "range": [2.8, 2.3, 2.0], "range_without_RPBE": [1.2, 1.0, 0.9]}}, "from_the_gas": {"about": "Of an ideal gas that is trapped at every collision, and then either leaves or takes this step, on 15 sites a nm².", "collisions_per_site_and_s_at_10_Pa": [8400.0, 7600.0, 7000.0], "log10_chance_per_collision": {"rev-vdW-DF2": [-4.3, -4.2, -4.2], "r²SCAN+rVV10": [-3.8, -3.9, -3.8], "optB88-vdW": [-4.5, -4.4, -4.3], "RPBE": [-15.5, -13.5, -12.0], "range": [11.7, 9.6, 8.2], "range_without_RPBE": [0.7, 0.5, 0.5]}}}, "in_rev-vdW-DF2": {"apart": {"Si3H8*": "no bond to the slab", "SiH3SiH2*": "Si to 1 Si", "SiH3*": "Si to 1 Si"}, "along_the_path": {"before": {"eV_against_the_top_on_the_structures_mesh": -0.56, "parting_Si5–Si8_Å": 2.35, "bonded": "no bond to the slab"}, "top": {"eV_against_the_top_on_the_structures_mesh": 0.0, "parting_Si5–Si8_Å": 2.59, "bonded": "Si to 1 Si (×2)"}, "after": {"eV_against_the_top_on_the_structures_mesh": -0.48, "parting_Si5–Si8_Å": 3.29, "bonded": "Si to 1 Si (×2)"}}, "at_the_top": {"bonds_to_the_slab_Å": {"Si5–Si(s)": [2.52], "Si8–Si(s)": [2.81]}, "own_bonds_Å": {"Si1–H2": 1.5, "Si1–H3": 1.5, "Si1–H4": 1.5, "Si1–Si5": 2.36, "Si5–H6": 1.52, "Si5–H7": 1.51, "Si5–Si8": 2.59, "Si8–H9": 1.5, "Si8–H10": 1.5, "Si8–H11": 1.51}, "bader_charge_e": 0.03, "bader_charges_e": {"Si1": 1.99, "Si5": 1.17, "Si8": 1.94}, "work_function_eV": {"clean": 4.63, "with_it": 4.42}, "largest_move_of_a_slab_atom_Å": 0.18, "wavenumbers_cm-1": "161i 40 49 62 83 106 120 165 234 244 398 413 422 444 466 496 569 625 750 839 860 899 904 910 925 1927 2065 2076 2109 2131 2142 2146 2148", "structure_Å": "Si1 0.00 0.00 3.20; H2 1.34 -0.52 2.77; H3 -0.14 1.42 2.74; H4 -0.07 -0.05 4.69; Si5 -1.75 -1.32 2.33; H6 -2.75 -0.41 1.64; H7 -2.55 -1.98 3.41; Si8 -0.25 -3.43 2.41; H9 -0.93 -4.77 2.39; H10 1.13 -3.43 1.85; H11 -0.15 -3.03 3.86; Si(s) -1.31 -2.32 0.06"}}, "notes": ["Si3H8* is taken as it lands from the gas, with no full bond from its Si to the slab. A form with one may be much lower, and may be the one in which it lands on another face.", "In RPBE the reactant lies above the free molecule at this structure, so that method's rates here mean little."], "run_times": ["a search for a fragment's poses with the learned potential PET-MAD (95 atoms): 637 s on 16 vCPUs (AMD EPYC).", "a search for a step's saddles with the learned potential PET-MAD (95 atoms): 2,013 s on 16 vCPUs (AMD EPYC).", "rev-vdW-DF2 search for a saddle and its ends in our DFT code, with the learned potential PET-MAD choosing the steps, 2 runs (95 atoms): 500 to 659 s each on 16 vCPUs (AMD EPYC).", "rev-vdW-DF2 relaxation of a slab in our DFT code (84 atoms): 26 s on 16 vCPUs (AMD EPYC).", "rev-vdW-DF2 single point on a slab in our DFT code, with a search for lower electronic states, 3 runs (84 to 95 atoms): 15 to 340 s each on 16 vCPUs (AMD EPYC).", "r²SCAN+rVV10 single point on a slab in our DFT code, with a search for lower electronic states, 2 runs (84 to 95 atoms): 90 to 121 s each on 16 vCPUs (AMD EPYC).", "optB88-vdW single point on a slab in our DFT code, with a search for lower electronic states, 2 runs (84 to 95 atoms): 30 to 49 s each on 16 vCPUs (AMD EPYC).", "RPBE single point on a slab in our DFT code, with a search for lower electronic states, 2 runs (84 to 95 atoms): 39 to 48 s each on 16 vCPUs (AMD EPYC, Intel Xeon).", "searches for saddles and their ends with a learned potential, and not DFT (95 atoms): 21 s on one shared H100.", "rev-vdW-DF2 force constants of an adsorbate by finite differences in our DFT code, 2 runs (95 atoms): 367 to 514 s each on 16 vCPUs (AMD EPYC)."]}